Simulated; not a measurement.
{"formula": "EuGa2", "space_group": "P6/mmm", "property": "orbital make-up of the electronic states", "method": {"name": "r²SCAN, with Löwdin's projections of the states", "program": "our DFT code", "known_error": "In our tests on 61 crystals, our DFT code and VASP agreed within 0.05 eV on a centre and 1 point on a share nine times in ten, but another choice of orbitals often changes a share by 10 to 60% of itself, and typically moves a centre by 0.1 eV, or by 0.3 for an early metal's d and 0.7 for a metal's p."}, "notes": ["Our DFT code projects the states on free atoms' orbitals, made orthogonal by Löwdin's method, and our own script averages over energy, so counts and shares are approximate.", "A shell's centre is the mean energy of the middle 80% of its filled states, over all its element's atoms, and its marks are the means around their 10% and 90% points. Its count includes its share of the bonds, so a formally empty shell has one too.", "Energies are from the Fermi level, and states are counted down to −12 eV, or −17 for Eu 5d, Ga 4s and Ga 4p. A shell may have gaps between its marks, so its centre is a mean and needn't be a level. Weight in a distant band can pull a mark far out, and the centre too.", "Densities of states are of both spins, and are converged to about 5%, except beside narrow peaks and in dips. Those at the Fermi level are averaged over about 0.1 eV, so beside a steep edge they take in its tail.", "The rest of the states lies in shells that aren't named, such as most elements' outer s, or in no orbital, as between the atoms. Most metals' empty p shells aren't projected on, so their neighbours' counts and shares take in part of that weight.", "The d shell of Eu is wide enough to take in part of the neighbours' states, so its weight in the filled states and at the Fermi level can be too high.", "These states are calculated without spin–orbit coupling, which would split Eu 4f.", "The remaining notes are on the crystal's structure and ground state.", "r²SCAN puts Eu's filled 4f levels too high, which narrows the gap of a compound of divalent Eu or closes it, and its volume can be 5% too small.", "r²SCAN can choose the wrong magnetic order in a metal."], "structure": {"cell": {"a": 4.271, "c": 4.512}, "sites": [["Eu", "1a", 0, 0, 0], ["Ga", "2d", "1/3", "2/3", 0.5]], "relaxed_in": "r²SCAN", "starting_structure": "a calculated one from the Materials Project"}, "values": {"filled_shells": {"Eu 5d": {"electrons_per_atom": 1.5, "centre_eV": -2.47, "lower_mark_eV": -7.5, "upper_mark_eV": -0.2}, "Eu 4f": {"electrons_per_atom": 6.8, "centre_eV": -0.28, "lower_mark_eV": -0.4, "upper_mark_eV": -0.2}, "Ga 4s": {"electrons_per_atom": 1.0, "centre_eV": -6.6, "lower_mark_eV": -8.7, "upper_mark_eV": -3.0}, "Ga 4p": {"electrons_per_atom": 2.2, "centre_eV": -2.26, "lower_mark_eV": -6.6, "upper_mark_eV": -0.4}}, "states_at_the_fermi_level_per_eV_per_atom": 0.95, "mean_states_per_eV_per_atom_in_ranges_from_the_fermi_level": {"−1.5 to 0 eV": 2.12, "−0.3 to 0 eV": 4.62, "0 to 0.3 eV": 0.5, "0 to 1.5 eV": 0.37}, "shares_at_the_fermi_level_percent": {"Eu 4f": 57, "Ga 4p": 24, "Eu 5d": 17, "the rest": 1}, "states_at_the_fermi_level_per_eV_per_atom_of_its_element": {"Eu 5d": 0.48, "Eu 4f": 1.63, "Ga 4s": 0.007, "Ga 4p": 0.34}}, "ground_state": {"method": "r²SCAN", "program": "our DFT code", "energy_above_hull_meV_per_atom": 0, "magnetic_order": "antiferromagnetic"}, "notes_on_the_results": {"notes": ["Within 1.5 eV of the Fermi level the density of states, per eV and atom and averaged over about 0.1 eV, is highest (8.43) at −0.30 eV. It stays above half of that from −0.42 to −0.12 eV. Within 1.5 eV of the Fermi level it is lowest (0.26) at +1.15 eV."]}, "run_times": {"this_property": ["Our DFT code, r²SCAN single point with density of states (12 atoms, 160 k-points, 1,080-point k-mesh for the density of states, spin-polarised): 43 s on 16 vCPUs (AMD EPYC)."]}}